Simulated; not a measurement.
{"formula": "Sr5Pd2Au2", "space_group": "Cmce", "property": "electric field gradients and quadrupole couplings", "method": {"name": "r²SCAN", "program": "our DFT code", "known_error": "These runs use's own PAW data, which differ from the ground state's."}, "notes": ["The gradients are for atoms at rest. Vzz is the tensor's principal value of largest size. A coupling is the size of eQVzz/h, for the isotope's tabulated quadrupole moment Q (Stone, IAEA, INDC(NDS)-0833, 2021). A site's number counts its element's sites in the structure's order.", "Spin–orbit coupling is left out, which can move the gradients at and beside Au. In our tests it moved some heavy elements' by next to nothing, and Bi's in Bi₂Se₃ by over half."], "caution": "Some of these results are doubtful; see the notes after them.", "values": {"sites": {"Sr1": {"Vzz_1e21_V_per_m2": 1.61, "asymmetry": 0.53, "isotope": "87Sr", "quadrupole_coupling_size_MHz": 11.9, "highest_NQR_line_MHz": 1.94}, "Sr2": {"Vzz_1e21_V_per_m2": -0.78, "asymmetry": 0.49, "isotope": "87Sr", "quadrupole_coupling_size_MHz": 5.73, "highest_NQR_line_MHz": 0.936}, "Pd": {"Vzz_1e21_V_per_m2": -6.37, "asymmetry": 0.32, "isotope": "105Pd", "quadrupole_coupling_size_MHz": 102, "highest_NQR_line_MHz": 29.9}, "Au": {"Vzz_1e21_V_per_m2": -1.6, "asymmetry": 0.21, "Vzz_axis": "at 21° to its shortest bond (to Sr)", "isotope": "197Au", "quadrupole_coupling_size_MHz": 21.1, "highest_NQR_line_MHz": 10.6}}}, "structure": {"cell": {"a": 16.078, "b": 8.22, "c": 8.227}, "sites": [["Sr", "4a", 0, 0, 0], ["Sr", "16g", 0.1353, 0.1695, 0.3351], ["Pd", "8f", 0, 0.1198, 0.6197], ["Au", "8d", 0.2005, 0, 0]], "relaxed_in": "r²SCAN", "starting_structure": "a calculated one from the Alexandria database"}, "ground_state": {"method": "r²SCAN", "program": "our DFT code", "energy_above_hull_meV_per_atom": 20, "magnetic_order": "none"}, "notes_on_the_results": {"notes": ["At Au, a coarser mesh of k-points changes the gradient by 11%.", "By Löwdin's projections in our DFT code, Au's d orbitals hold 9.71 electrons, and dxy + dx²−y² − (dxz + dyz)/2 − dz² is −0.01, with z along the axis of Vzz. These counts move charge from anions to cations, so they compare only between sites with like neighbours, and to about 0.03 electron. A positive imbalance makes Vzz more positive, but uneven p orbitals, which aren't counted, often outweigh it.", "The gradient at Pd is what is left of large parts that cancel. In our repeats of gradients over 0.3 × 10²¹ V/m² that passed our other checks, our DFT code's and VASP's sizes differed by over a quarter at 3 of 36 sites of Pd.", "The gradient at Au is less sure than the known error says. Those of linear gold(I) were 11 to 38% too small, and those of square-planar gold(III) up to 1.9 mm/s off, most of all where the measured one is near zero.", "At Sr1, Sr2 and Pd, a coarser mesh of k-points may change the gradient by up to a quarter, or by 0.04 × 10²¹ V/m² where it is small."]}, "run_times": {"this_property": ["Our DFT code, r²SCAN single point with electric field gradients (18 atoms, 360 k-points): 2.6 min on 4 vCPUs (Intel Xeon).", "Our DFT code, r²SCAN single point with electric field gradients on a coarser k-mesh as a check (18 atoms, 162 k-points): 3.8 min on 4 vCPUs (Intel Xeon).", "Our DFT code, r²SCAN single point (18 atoms, 162 k-points): 30 s on 16 vCPUs (Intel Xeon).", "Together these used 34 vCPU-minutes."]}}